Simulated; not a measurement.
{"film": "amorphous Ga–Zn oxide (Ga:Zn = 1:1)", "defect": "an oxygen vacancy", "method": "Plane-wave PAW DFT in VASP 6.6.1, with the potentials In_d, Ga_d_GW, Zn, O and H, at 450 eV, in a periodic amorphous cell of about 72 metal atoms, made self-consistent at the one k-point (¼, ¼, ¼). Each run begins with a rough one in PBEsol, which in a charged cell gives a BRMIX warning, as it starts from neutral atoms. Every run is a single point at a structure that r²SCAN relaxed in our DFT code, in a cell that a learned potential had quenched. A defect's structure is a minimum from a search about one site. It needn't be the lowest there, nor its charge the stable one. The cell has one defect for about 100 O, and a uniform background cancels any charge. Its O are matched to the perfect film's by the least movement, which also names any vacant site, and a distance from the defect is from the nearest of that site and its H. r²SCAN and LAK are meta-GGAs, and HSE06 is a screened hybrid. A quadrupole coupling, as NMR sees it, is C_Q = eQV_zz/h, where V_zz is the largest principal value in size of the electric field gradient at the nucleus, with the atoms at rest and no spin. η is that tensor's asymmetry, from 0 to 1, and near 1 the sign of C_Q means little. Q is 2.85783 for ²H, −25.58 for ¹⁷O, 772 for ¹¹⁵In, 107 for ⁷¹Ga and 122 for ⁶⁷Zn, in mb (Pyykkö, Mol. Phys. 116, 1328, 2018), the last good to 8%. The cores are frozen, so their polarisation is left out. The atoms described are any H, any hydroxyl's O, the nearest metal to any H on metal and, where electrons are trapped, the nearby metal or pair of metals whose spheres gain most s electrons in r²SCAN. Beside an H, those must also match the metals that hold the electrons in our DFT code. If that leaves no O or no metal, the most changed one is added, which is that within 4 Å whose 1s level the defect moves most, up or down. In, Ga and Zn count as bonded to O within 2.65, 2.35 and 2.5 Å, and to H within 2.45, 2.2 and 2.25, and H to O within 1.3.", "film's_making": "The film is modelled by 8 cubic, periodic and stoichiometric cells of 162 atoms, with no surface and no hydrogen of their own. A learned potential cooled each from a melt, at 10 K/ps from 1,900 to 700 K, at no pressure. r²SCAN relaxed the cells to zero pressure, though a cube keeps a shear stress of about 1 GPa, and aged them: it put a vacancy (neutral, and +2) or a proton at each O, or a hydride beside each metal atom, relaxed, undid that and relaxed again, and kept any form that was over 0.04 eV lower with no O–O or metal–metal bond. A wider search can still find lower ones. A sputtered or ALD film isn't made so, and its structure may differ.", "known_errors": "Against PySCF's r²SCAN with all electrons in 11 small molecules, the gradients at In, Ga and Zn were on average 10 to 12% too small with the usual potentials, and 2 to 4% with semicore ones, which free the next s and p shells. With either they were about 4% too small at O, and 3% too large at H. In four cells of amorphous InGaZnO₄, semicore potentials raised In's by 10%, Ga's by 9% and Zn's by 4%. No value here is corrected for that. In five defects' cells with the usual potentials, a cutoff of 600 eV or four k-points moved an element's in r²SCAN by under 1% on average. No larger cell was tried, and no second code has repeated a film.", "lab_check": "Against seven measured couplings of Zn, Ga and O in crystalline oxides and hydroxides, r²SCAN's median miss was 20%, which misses our bar of 15%, LAK's 20% and HSE06's 18%. r²SCAN's were 20 to 26% too small at three Ga, 43% at the one Zn, and up to 17% too large at three O. With semicore potentials, which we tried afterwards, its median miss was 18%. We found none at In or H, or in a film.", "series": "Quadrupole couplings: oxygen vacancies in amorphous Ga–Zn oxide (Ga:Zn = 1:1)", "cell": {"name": "cell 1, site 118", "atoms_with_no_defect": "Ga36 Zn36 O90", "side_Å": 12.61, "film's_density_g/cm³": 5.17}, "charge": "+2", "metals_about_the_vacant_site_in_the_perfect_film": "Ga2Zn", "atoms_within_4_Å_of_the_defect_or_described_below,_by_their_numbers_in_this_cell,_xyz_in_Å": "the vacant site: 0.00 0.00 0.00; Zn 49: -1.14 1.83 -1.55; Ga 33: -0.40 -2.56 -0.76; O 86: -1.41 -2.34 0.78; O 152: -2.74 0.99 -0.85; O 96: -1.57 -1.73 -2.01; O 159: 1.40 -2.46 -1.29; O 146: -0.41 2.15 2.25; Ga 19: 0.71 0.91 2.92; O 114: 2.32 0.75 2.00; O 95: -0.44 0.80 -3.10; O 145: 2.33 0.11 -2.31; O 85: -0.23 -0.65 3.22; O 141: -0.50 3.30 -0.57; Zn 48: -3.14 -0.63 -1.77; Ga 26: 3.00 -1.53 -1.72; Zn 47: -2.18 -0.92 3.06; Ga 35: -0.54 3.66 1.18; Ga 0: 1.15 0.08 -3.72; Zn 54: -3.61 1.33 0.80", "nuclei": [{"nucleus": "¹⁷O of atom 114", "is": "the most changed O within 4 Å", "neighbours_(and_how_many_O_each_metal_has)": "Ga at 1.86 Å (4 O), Ga at 1.89 Å (4 O), Zn at 1.96 Å (4 O)", "from_the_defect_Å": 3.16, "in_the_perfect_film": "Ga at 1.86 Å (4 O), Ga at 1.87 Å (4 O), Zn at 1.96 Å (4 O)", "moved_from_there_Å": 0.11, "in_the_perfect_film_in_r²SCAN": {"C_Q_MHz": 6.06, "η": 0.68}, "C_Q_MHz": {"r²SCAN": 6.28, "LAK": 5.92, "HSE06": 6.43}, "η": {"r²SCAN": 0.9, "LAK": 0.91, "HSE06": 0.92}}, {"nucleus": "⁶⁷Zn of atom 49", "is": "the most changed metal within 4 Å", "neighbours": "O at 1.88, 1.94, 1.99 and 2.17 Å; nearest metal Zn at 2.91 Å", "from_the_defect_Å": 2.65, "in_the_perfect_film": "O at 1.93, 1.98, 1.98 and 2.03 Å; nearest metal Zn at 3.17 Å", "moved_from_there_Å": 0.67, "in_the_perfect_film_in_r²SCAN": {"C_Q_MHz": -10.9, "η": 0.64}, "C_Q_MHz": {"r²SCAN": 28.2, "LAK": 28.9, "HSE06": 28.9}, "η": {"r²SCAN": 0.54, "LAK": 0.51, "HSE06": 0.55}}], "other_atoms_within_4_Å": {"columns": "the atom (and its neighbours), its distance from the defect in Å, C_Q in MHz in the perfect film in r²SCAN, the same here in r²SCAN, LAK and HSE06, and η here in r²SCAN", "rows": ["Ga 33 (4 O) 2.70 12.7 21.4 21.5 22.2 0.96", "O 86 (Ga2Zn) 2.84 5.67 5.04 4.71 5.21 0.50", "O 152 (Zn4) 3.04 1.71 2.01 1.88 2.06 0.75", "O 96 (Ga2Zn) 3.08 4.63 4.45 4.23 4.56 0.55", "O 159 (Ga3) 3.10 6.10 -6.52 -6.18 -6.72 0.97", "O 146 (Ga3) 3.14 5.40 3.73 3.43 3.96 0.48", "Ga 19 (4 O) 3.14 10.8 12.7 12.8 13.2 0.20", "O 95 (Ga2Zn) 3.24 6.65 6.82 6.45 6.98 0.43", "O 145 (Ga2Zn) 3.28 5.86 5.71 5.21 5.93 0.33", "O 85 (Ga2Zn) 3.29 6.50 6.37 5.91 6.54 0.23", "O 141 (GaZn2) 3.39 3.70 4.21 3.93 4.32 0.72", "Zn 48 (4 O) 3.66 11.0 -12.4 -12.4 -12.7 0.82", "Ga 26 (4 O) 3.78 -15.3 -13.4 -13.3 -14.0 0.41", "Zn 47 (4 O) 3.86 16.3 19.1 19.3 19.2 0.63", "Ga 35 (4 O) 3.88 -18.0 -21.7 -21.6 -22.6 0.90", "Ga 0 (4 O) 3.90 12.6 9.8 9.7 10.2 0.74", "Zn 54 (5 O) 3.93 -25.9 -26.7 -27.0 -28.1 0.36"]}, "run_times": ["r²SCAN ground state, with core levels and field gradients, in VASP, 2 runs (161 to 162 atoms): 657 to 800 s each on 16 vCPUs (AMD EPYC).", "LAK ground state, with core levels and field gradients, in VASP (161 atoms): 766 s on 16 vCPUs (AMD EPYC).", "HSE06 ground state, with core levels and field gradients, in VASP (161 atoms): 2,818 s on 16 vCPUs (Intel Xeon)."]}